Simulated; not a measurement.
{"title": "the first reaction of H• near the Si–N back bond (to *NH) of (*N)₂(*NH)SiF, on β-Si₃N₄(0001) with 6.0 NH₂ and 6.0 NH per nm²", "sort": "an etchant's first reaction at a bond", "process": "chemical etching, by neutral molecules or atoms in a vacuum, with no ions, light or solvent", "equation": "the surface + H(g) → H (on its neighbour N99), with none of the surface's bonds parted", "notation": "A star marks an atom that is bound to the rest of the solid, a dot a dangling bond, and (g) one molecule or atom in the gas.", "surface": "β-Si₃N₄(0001) with 6.0 NH₂ and 6.0 NH per nm². On the reacting Si atom, F took the place of NH₂.", "molecules": ["H, hydrogen atom"], "method": {"slab": "The slab was cut from the bulk crystal, with five atomic planes. Its lowest layers are held at the bulk's places, and their cut bonds are capped with H. Its top was annealed with the learned potential PET-MAD-S 1.6, and r²SCAN+rVV10 then chose among several forms. For this record DFT relaxed all but the 60 held atoms of the slab's 157 (Si₄₅N₆₈H₄₃F), in a periodic cell of 13.16 by 13.16 Å at 120° (1.50 nm²) that is 22.5 Å high. The cell's sides and the held atoms' places were set beforehand, with our DFT code, another plane-wave PAW code.", "dft": "Plane-wave PAW DFT in VASP 6.6.1, with a cutoff of 500 eV, the Γ point alone, Gaussian smearing of 0.01 eV and a dipole correction. Each gas is one molecule in a box, at the same cutoff. The PAW datasets are VASP's F_GW_new, H_GW, N_GW_new and Si, whose projectors are applied in real space on slabs. Structures were converged on r²SCAN+rVV10's own forces, to 0.03 eV/Å unless a doubt says otherwise, by our optimiser, in which a learned potential only chooses the next point. Each energy is then a single point from a fresh start, with its total moment held at a whole number. Where a closed shell on a slab had orbitals that polarise easily, or a narrow gap, a start with opposed moments was tried too, and a triplet if that won, if the gap was narrow or, in r²SCAN+rVV10, if one atom had filled and empty levels close together. A molecule with a small gap was tried at other total moments. Other methods began from r²SCAN+rVV10's moments, and on a slab kept an open shell's total. The lowest state is given, and that search can miss a lower one. The values in HSE06-D3(BJ), rev-vdW-DF2 and RPBE are such single points on r²SCAN+rVV10's structures, and not those methods' own minima or saddles. RPBE has no dispersion term, so can put a state that dispersion binds, as it does a large adsorbed molecule, far too high. Short launches in RPBE start each run, seed its spins, and print the charges of r²SCAN+rVV10's orbitals, which they then hold still. Their energies and forces, of which VASP can warn, aren't used. HSE06's exact exchange is on VASP's coarser grid (PRECFOCK = Fast), which by an estimate puts about 1% of such cases off by 0.02 to 0.05 eV, or over 10% of a small value.", "search": "Paths were searched with the potential PET-MAD (PET-MAD-S 1.6, learned from r²SCAN without spin), with D3(BJ) added. From 2 choices of reacting atoms it relaxed 152 poses with the bonds half made, tried to climb from 4 of them to saddles, and drove the bonds from 16 other starts, and found 9 paths, repeats included. The choices were of these sorts: at the reacting atom; at its neighbour. One of the lowest paths was then tried in DFT. Each saddle has a negative curvature in DFT, and was followed down on both sides. A lower path, or another reaction altogether, may exist. Any barrier between the gas and the path's start wasn't searched for in DFT. Beside those counts, a second search from 24 new starts, with another learned potential, offered DFT one further path. The path that is given came from it. Paths that begin after some other reaction were refused.", "clusters": "A value “on a cluster” is the slab's in HSE06-D3(BJ), plus the named method's less HSE06-D3(BJ)'s on H8NSi2, which is cut from each structure around the reacting atoms, with H on its 6 cut bonds. A gas is its own cluster. Those runs are PySCF's, all-electron and scalar-relativistic (X2C), with density fitting and no counterpoise correction. The functionals are in x2c-TZVPPall with added diffuse functions, and the VV10 and rVV10 terms are evaluated on densities that were converged without them. CCSD(T) is on restricted Hartree–Fock orbitals in x2c-TZVPPall, with a frozen core, and without the empty natural orbitals that MP2 and HSE06 hardly fill. MP2 adds those orbitals and the step to x2c-QZVPPall with diffuse functions, without extrapolating. Whatever the cluster leaves out, such as most of a molecule's binding by dispersion, stays the hybrid's. In six steps of deposition, ωB97M-V's values on a cluster lay a mean 0.07 eV (6%) from its values on the whole slab in our DFT code, mostly binding more, and 0.19 eV (25%) for one adsorption.", "zero_point_terms": "They are harmonic, from the vibrations of 5 atoms at and around the reacting bonds, with all the others held. DFT's are from central differences of 0.03 Å, which soften the turning of an X–H, so that a free H₂'s or HF's reads up to about 200i cm⁻¹. "}, "known_errors": ["For five abstractions of H from silanes and germane by H or Br atoms in the gas, whose measured activation energies are 0.03 to 0.22 eV, r²SCAN+rVV10 and HSE06-D3(BJ) gave no barrier, and CCSD(T) on r²SCAN+rVV10's paths was 67% too low, so all missed our mark. The highest step of one atom's removal didn't predict the measured activation energies of eight whole etches of Si and SiO₂, and missed our mark. Three of those, all by halogens or their atoms, had a stage for which no path to a stable product was found, and the other five were off by 0.8 eV on average (about 80%). These checks, and any counts of repeated searches, are from calculations in our DFT code, another code. The quickest 26 of 28 steps that were searched afresh in both codes had the same sort of outcome, though in one a search found only a part of the path. Their r²SCAN+rVV10 barriers and other energies differed by a mean 0.018 eV (under 2%), and by at most 0.05 eV but for two reaction energies (0.13 and 0.28 eV), whose searches probably found different products. The other 2 weren't compared.", "In a random 44 steps with a whole barrier, a harder search from another seed moved that by a mean 0.04 eV (3%), and lowered no highest saddle by over 0.05 eV, but in two it found only a barrier 0.3 or 0.5 eV (5 or 48%) higher. Of eight with a partial or stray path, it lowered one by 1.05 eV (75% of those barriers' mean). Of 11 with no barrier, it gave a saddle in one. ", "Energies are electronic ones, extrapolated to no smearing, with no zero-point, thermal or entropy terms and no spin–orbit coupling. They hold for this slab and coverage, and the slab's size wasn't varied for this case.", "Only this bond was searched, so the etchant may react more easily at another. "], "doubts": ["Semilocal DFT spreads an unpaired electron too widely, which usually lowers a radical's barriers, and can remove them.", "The crystal's own narrow channels run straight through the slab, to its held back."], "reacting_bonds": {"mechanism_searched": "A search for the cleavage of just this bond found no path from the whole etchant and surface. So this one asked only for the radical's binding to either of its atoms, and the equation tells what followed.", "how_the_search_began": "at its neighbour", "bonds_to_form": ["N99–H158"]}, "outcome": "One saddle was found on the path.", "values": [{"quantity": "barrier", "definition": "The energy of the saddle less that of the adsorbed complex. The path itself starts 0.14 eV above the latter, and no barrier between those two was calculated.", "eV": {"r²SCAN+rVV10": 0.87, "CCSD(T) on a cluster": null, "HSE06-D3(BJ)": 0.94, "rev-vdW-DF2": 0.62, "RPBE": 0.73, "ωB97M-V on a cluster": null}, "agreement": "The slab's 3 methods with dispersion span 0.32 eV, or 37% of r²SCAN+rVV10's value.", "zero_point_term_to_add_eV": {"r²SCAN+rVV10": 0.06}}, {"quantity": "saddle's energy from the gas", "definition": "The energy of the saddle less that of the reactants apart. It's negative where the saddle lies below the gas's level.", "eV": {"r²SCAN+rVV10": 0.72, "CCSD(T) on a cluster": null, "HSE06-D3(BJ)": 0.9, "rev-vdW-DF2": 0.46, "RPBE": 0.85, "ωB97M-V on a cluster": null}, "agreement": "The slab's 3 methods with dispersion agree on the sign, and span 0.44 eV, or 61% of r²SCAN+rVV10's value. RPBE, without dispersion, has the same sign as r²SCAN+rVV10.", "zero_point_term_to_add_eV": {"r²SCAN+rVV10": 0.1}}, {"quantity": "reverse barrier", "definition": "The energy of the saddle less that of the path's end.", "eV": {"r²SCAN+rVV10": 0.72, "CCSD(T) on a cluster": null, "HSE06-D3(BJ)": 0.78, "rev-vdW-DF2": 0.75, "RPBE": 0.7, "ωB97M-V on a cluster": null}, "agreement": "The slab's 3 methods with dispersion span 0.06 eV, or 8% of r²SCAN+rVV10's value.", "zero_point_term_to_add_eV": {"r²SCAN+rVV10": -0.2}}, {"quantity": "largest rise", "definition": "Each method's own largest rise from one state to a later one, between the reactants and the products, among the states that it calculated. In r²SCAN+rVV10 it's from the adsorbed complex to the saddle.", "eV": {"r²SCAN+rVV10": 0.87, "CCSD(T) on a cluster": null, "HSE06-D3(BJ)": 0.94, "rev-vdW-DF2": 0.62, "RPBE": 0.85, "ωB97M-V on a cluster": null}, "agreement": "The slab's 3 methods with dispersion span 0.32 eV, or 37% of r²SCAN+rVV10's value.", "zero_point_term_to_add_eV": {"r²SCAN+rVV10": 0.06}}, {"quantity": "adsorption energy", "definition": "The energy of the adsorbed complex less that of the reactants apart. It's negative where the gas binds, before it reacts. Only places near the reacting sites were searched.", "eV": {"r²SCAN+rVV10": -0.16, "CCSD(T) on a cluster": -0.03, "HSE06-D3(BJ)": -0.04, "rev-vdW-DF2": -0.16, "RPBE": 0.11, "ωB97M-V on a cluster": 0.0}, "agreement": "The slab's 3 methods with dispersion agree on the sign, and span 0.12 eV, or 75% of r²SCAN+rVV10's value. RPBE, without dispersion, has the opposite sign to r²SCAN+rVV10.", "zero_point_term_to_add_eV": {"r²SCAN+rVV10": 0.04}}, {"quantity": "reaction energy", "definition": "The energy of the path's end less that of the reactants apart. It's negative where the step releases energy. The product is the minimum in which this path ends, and may not be the lowest.", "eV": {"r²SCAN+rVV10": 0.0, "CCSD(T) on a cluster": null, "HSE06-D3(BJ)": 0.12, "rev-vdW-DF2": -0.29, "RPBE": 0.15, "ωB97M-V on a cluster": null}, "agreement": "The slab's 3 methods with dispersion disagree on the sign, and span 0.41 eV.", "zero_point_term_to_add_eV": {"r²SCAN+rVV10": 0.29}}], "rate_constants": {"about": "log₁₀ of rates in s⁻¹ over one saddle at one site, by harmonic transition-state theory. Each takes its method's energies, and r²SCAN+rVV10's quantum vibrations of the atoms that the zero-point terms cover, with those under 50 cm⁻¹ raised to that. The spread is that of the methods with dispersion. It isn't the whole error, since tunnelling, other paths, anharmonic motion and the other atoms' entropy are left out. None is given where a barrier is too low for the theory, or from a molecule that the method binds by under 3kT. They haven't been checked against measurements, and aren't rates of growth or etching.", "tables": [{"of": "From the gas over the saddle. It's for a free site and an ideal gas at 1 Torr, and holds while adsorbed molecules mostly desorb again. None is given where they would mostly fill the site.", "rates": [{"celsius": 25, "log10_per_second": {"r²SCAN+rVV10": -8.4, "HSE06-D3(BJ)": -11.4, "rev-vdW-DF2": -4.0, "RPBE": -10.6}, "spread_in_decades": 7.4}, {"celsius": 250, "log10_per_second": {"r²SCAN+rVV10": -2.7, "HSE06-D3(BJ)": -4.4, "rev-vdW-DF2": -0.2, "RPBE": -4.0}, "spread_in_decades": 4.2}, {"celsius": 600, "log10_per_second": {"r²SCAN+rVV10": 0.3, "HSE06-D3(BJ)": -0.7, "rev-vdW-DF2": 1.8, "RPBE": -0.5}, "spread_in_decades": 2.5}]}, {"of": "From the adsorbed complex over the saddle. The molecule can desorb instead, so this doesn't rank gases by how readily they react.", "rates": [{"celsius": 25, "log10_per_second": {"r²SCAN+rVV10": -3.4, "HSE06-D3(BJ)": null, "rev-vdW-DF2": 0.8, "RPBE": null}}]}, {"of": "Backwards from the path's end over the saddle.", "rates": [{"celsius": 25, "log10_per_second": {"r²SCAN+rVV10": 4.0, "HSE06-D3(BJ)": 3.1, "rev-vdW-DF2": 3.5, "RPBE": 4.4}, "spread_in_decades": 0.9}, {"celsius": 250, "log10_per_second": {"r²SCAN+rVV10": 8.2, "HSE06-D3(BJ)": 7.6, "rev-vdW-DF2": 7.9, "RPBE": 8.4}, "spread_in_decades": 0.6}, {"celsius": 600, "log10_per_second": {"r²SCAN+rVV10": 10.5, "HSE06-D3(BJ)": 10.2, "rev-vdW-DF2": 10.4, "RPBE": 10.6}, "spread_in_decades": 0.3}]}]}, "notes": ["CCSD(T) on a cluster gave no energy for the saddle and the path's end. A closed shell or a doublet on the cluster can't stand for the slab's spin.", "ωB97M-V on a cluster gave no energy for the saddle and the path's end. A closed shell or a doublet on the cluster can't stand for the slab's spin."], "states": {"about": "All of these are r²SCAN+rVV10's, unless a key names another method. An atom's number is its place in the cell, and a bonded neighbour is any atom within about 1.3 times the sum of the covalent radii, which at a saddle can be a mere contact. Energies count from the surface before the step, with any arriving gas far away. An imaginary wavenumber is from DFT's curvature along a direction that the optimiser's model gave, so its size is roughly a lower limit. Stiff vibrations are the harmonic ones above 1300 cm⁻¹, of the atoms around the reacting bonds alone. An atom's moment is that within its Voronoi cell. A slab's gap and edges are those of the whole thin slab at its k-points, surface states and underside included, so they aren't the material's own. The dipole is the whole cell's, and is positive where its positive end is on top. Bader's charges are from VASP's smooth valence density, in basins that critic2 found, and in tests lay up to 0.23 e from those of our DFT code (about 6% of Si's, and 10% of H's). ", "in_order": [{"state": "the surface before the step", "is": "a minimum", "stiff_vibrations_per_cm": [3375], "bonded_neighbours_Å": {"N99": "H132 1.02, Si85 1.70, Si72 1.72"}, "bader_charges_e": {"N99": -2.02}, "gap_eV": {"r²SCAN+rVV10": 3.87, "HSE06-D3(BJ)": 4.31}, "band_edges_from_the_vacuum_eV": {"r²SCAN+rVV10": {"highest_filled": -4.42, "lowest_empty": -0.56}, "HSE06-D3(BJ)": {"highest_filled": -5.05, "lowest_empty": -0.73}}, "dipole_e_Å": 0.6}, {"state": "the arriving gas", "is": "an atom of H", "bonded_neighbours_Å": {"H158": "none"}, "bader_charges_e": {"H158": 0.0}, "moments_muB": {"molecule": 1.0, "H158": 1.0}}, {"state": "the adsorbed complex", "is": "a minimum off the path, the lowest that was found with the gas whole, which may lie at another site", "energy_eV": -0.16, "lengths_Å": {"H158–H129": 2.26, "H158–H132": 2.28}, "stiff_vibrations_per_cm": [3375], "bonded_neighbours_Å": {"H129": "N105 1.02", "H132": "N99 1.02", "H158": "none"}, "bader_charges_e": {"H129": 0.47, "H132": 0.46, "H158": -0.04}, "moments_muB": {"cell": 1.0, "H158": 0.84}, "gap_eV": {"r²SCAN+rVV10": 2.34, "HSE06-D3(BJ)": 3.62}, "dipole_e_Å": 0.58}, {"state": "the path's start", "is": "a minimum", "energy_eV": -0.02, "lengths_Å": {"N99–H158": 2.54}}, {"state": "the saddle", "is": "a saddle", "energy_eV": 0.72, "lengths_Å": {"N99–H158": 1.29}, "imaginary_wavenumber_per_cm": 1636, "stiff_vibrations_per_cm": [3293], "bonded_neighbours_Å": {"N99": "H132 1.03, H158 1.29, Si85 1.76, Si72 1.79", "H158": "N99 1.29"}, "bader_charges_e": {"N99": -1.82, "H158": 0.06}, "moments_muB": {"cell": 1.0, "H158": 0.36, "N99": 0.13}, "gap_eV": {"r²SCAN+rVV10": 0.59, "HSE06-D3(BJ)": 0.72}, "dipole_e_Å": 0.16}, {"state": "the path's end", "is": "a minimum", "energy_eV": 0.0, "lengths_Å": {"N99–H158": 1.09}, "stiff_vibrations_per_cm": [1310, 1594, 2308, 2937], "bonded_neighbours_Å": {"N99": "H132 1.05, H158 1.09, Si85 1.79, Si72 1.82", "H158": "N99 1.09"}, "bader_charges_e": {"N99": -1.89, "H158": 0.53}, "moments_muB": {"cell": 1.0}, "gap_eV": {"r²SCAN+rVV10": 0.43, "HSE06-D3(BJ)": 0.34}, "dipole_e_Å": -0.87}]}, "structures": {"about": "Positions in Å of the reacting groups and the atoms that hold them, with the vacuum along +z. The minima and saddles are r²SCAN+rVV10's. The slab is periodic in its plane, so two bonded atoms may be printed a cell apart.", "the path's start": "Si72 -1.16 2.40 11.56; Si85 1.55 2.24 12.97; N99 -0.14 2.42 12.95; H132 -0.48 3.12 13.63; H158 0.09 0.03 13.78", "the saddle": "Si72 -1.18 2.40 11.55; Si85 1.64 2.24 12.95; N99 -0.12 2.27 12.99; H132 -0.46 2.93 13.71; H158 -0.30 1.11 13.52", "the path's end": "Si72 -1.20 2.43 11.51; Si85 1.61 2.23 12.96; N99 -0.18 2.42 13.01; H132 -0.36 3.31 13.54; H158 -0.70 1.71 13.66"}, "run_times": ["search for the step's paths with the learned potential PET-MAD and D3(BJ), 2 runs (158 atoms): 4,265 to 22,253 s each on 16 vCPUs (AMD EPYC, Intel Xeon).", "starts for a second search with the learned potential PET-MAD and D3(BJ), 2 runs (158 atoms): 261 to 718 s each on 8 vCPUs (AMD EPYC, Intel Xeon).", "searches for saddles and their ends with a learned potential, and not DFT, 2 runs (158 atoms): 44 to 272 s each on one shared H100.", "search for the lowest product with the learned potential PET-MAD and D3(BJ) (158 atoms): 352 s on 16 vCPUs (Intel Xeon).", "single points on a second search's paths with the learned potential PET-MAD and D3(BJ) (158 atoms): 77 s on 4 vCPUs (Intel Xeon).", "single points of a molecule or a capped cluster in HSE06-D3(BJ), ωB97M-V, r²SCAN+rVV10, in a triple-zeta basis, in PySCF, 3 runs (1 to 11 atoms): 7 to 93 s each on 8 vCPUs (Intel Xeon).", "CCSD(T) of a molecule or a capped cluster in a triple-zeta basis, with MP2 in a quadruple-zeta one, in PySCF, 3 runs (1 to 11 atoms): 4 to 86 s each on 8 vCPUs (AMD EPYC, Intel Xeon).", "search for open lines to the bond with the learned potential PET-MAD and D3(BJ) (158 atoms): 588 s on 16 vCPUs (AMD EPYC)."]}